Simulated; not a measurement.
{"formula": "Cs2NaGeCl5", "space_group": "Cmc2_1", "property": "relaxed structure and formation energy", "method": {"name": "r²SCAN+rVV10", "program": "dft"}, "notes": ["The hull is built from a list of measured and predicted phases of these elements, in the same method. Most of those were relaxed by a learned potential and then loosely by DFT, which in a few left the potential's cell as it was.", "A label such as Cs1 counts that element's sites, in the structure's order.", "The formation energy is relative to bcc Cs, bcc Na, diamond Ge and Cl₂ molecules.", "Our list of phases has no other structure of this formula, so none was compared.", "The gap of a halide in r²SCAN+rVV10 is typically 25 to 35% too narrow, by our tests."], "structure": {"cell": {"a": 5.147, "b": 17.669, "c": 12.338}, "sites": [["Cs", "4a", 0, 0.1268, 0], ["Cs", "4a", 0, 0.1164, 0.3638], ["Na", "4a", 0, 0.2123, 0.711], ["Ge", "4a", 0, 0.4386, 0.1391], ["Cl", "4a", 0, 0.0585, 0.6572], ["Cl", "4a", 0, 0.3192, 0.0485], ["Cl", "4a", 0, 0.3087, 0.3247], ["Cl", "4a", 0, 0.36, 0.6863], ["Cl", "4a", 0, 0.498, 0.9661]], "relaxed_in": "r²SCAN+rVV10", "before_relaxation": {"source": "a calculated one from the Alexandria database", "space_group": "Cmc2_1", "cell": {"a": 5.172, "b": 18.844, "c": 13.146}, "sites": [["Cs", "4a", 0, 0.1223, 0], ["Cs", "4a", 0, 0.1267, 0.3583], ["Na", "4a", 0, 0.2132, 0.7121], ["Ge", "4a", 0, 0.423, 0.1271], ["Cl", "4a", 0, 0.0713, 0.6469], ["Cl", "4a", 0, 0.3124, 0.0375], ["Cl", "4a", 0, 0.3126, 0.3124], ["Cl", "4a", 0, 0.3522, 0.6816], ["Cl", "4a", 0, 0.4886, 0.9675]]}}, "values": {"formation_energy_eV_per_atom": -1.819, "energy_above_hull_meV_per_atom": 67, "cohesive_energy_eV_per_atom": 3.3, "band_gap_eV": 2.76, "gap_is_direct": true, "least_direct_gap_eV": 2.76, "density_g_per_cm3": 3.19, "volume_Å3_per_atom": 31.17, "magnetic_order": "none", "dimensions_of_bonding": 3, "is_polar": true, "nearest_neighbours_Å": {"Ge–Cl": 2.38, "Na–Cl": 2.63, "Cs–Cl": 3.4}, "neighbours": {"Cs1": "8 Cl at 3.45 to 3.81 Å [1 more Cl at 4.40 Å]", "Cs2": "9 Cl at 3.40 to 4.01 Å", "Na": "6 Cl (4 at 2.63 to 2.95 and 2 at 3.31 Å)", "Ge": "4 Cl (1 at 2.38, 1 at 2.39 and 2 at 2.58 Å) [GeCl₄, with angles of 88, 93, 94 and 170°]", "Cl1": "2 Ge at 2.58 Å, 1 Na at 2.80 Å and 3 Cs (1 at 3.76, 1 at 3.81 and 1 at 4.01 Å)", "Cl2": "1 Ge at 2.39 Å, 2 Na at 3.31 Å and 3 Cs (1 at 3.45 and 2 at 3.62 Å)", "Cl3": "2 Na at 2.95 Å (121° apart) and 3 Cs (1 at 3.43 and 2 at 3.55 Å)", "Cl4": "1 Na at 2.63 Å and 4 Cs (2 at 3.40 and 2 at 3.46 Å)", "Cl5": "1 Ge at 2.38 Å and 4 Cs (2 at 3.46 and 2 at 3.51 Å)"}, "shortest_distances_of_other_pairs_Å": {"Na–Ge": 3.81, "Cs–Na": 3.87}, "lowest_mixture_of_other_formulas": [{"formula": "CsGeCl3", "space_group": "R3m", "share_of_atoms": 0.556, "formation_energy_eV_per_atom": -1.599, "structure_is_from": "the Materials Project"}, {"formula": "CsCl", "space_group": "Pm-3m", "share_of_atoms": 0.222, "formation_energy_eV_per_atom": -2.341, "structure_is_from": "the Materials Project"}, {"formula": "NaCl", "space_group": "Fm-3m", "share_of_atoms": 0.222, "formation_energy_eV_per_atom": -2.147, "structure_is_from": "the Materials Project"}], "energy_above_that_mixture_meV_per_atom": 67}, "notes_on_the_results": {"notes": ["DFT reaches this structure both by itself and after a learned potential has taken the relaxation's first steps. No distortion of lower symmetry was looked for, except any that an order of spins or orbitals brings, so the crystal may be unstable against one.", "Through its 6 Cl, Na shares edges with 2 Na and 2 Ge. Through its 4 Cl, Ge shares edges with 2 Na, and corners with 2 Ge (Ge–Cl–Ge 170°). That count leaves out Cs.", "No moments survive from a start with parallel spins.", "The band gap is direct, at the zone-boundary point k = (0.5, 0.5, 0). Here k is in the reciprocal axes of the conventional cell."], "on_the_method": {"known_error": "On compounds with a large volume per atom in our tests, it missed measured formation enthalpies by 0.06 eV per atom and volumes by 1.7% on average. Its competing phases and elements may have used any of our builds. Put on one zero, their energies agreed within 0.13 meV per atom in nine of ten, but about one magnetic run in fifty ended in another state."}}, "run_times": {"relaxation_and_ground_state": ["The learned potential PET-MAD, first guess at the structure, which DFT may not use (18 atoms): 11 s on 4 vCPUs (Intel Xeon).", "r²SCAN+rVV10 single point, 2 runs (18 atoms, 20 k-points, spin-polarised): 59 to 62 s each on 4 vCPUs (Intel Xeon).", "r²SCAN+rVV10 single point (18 atoms, 96 k-points): 24 s on 16 vCPUs (Intel Xeon).", "r²SCAN+rVV10 relaxation, 3 runs (18 atoms): from 9 s (12 k-points, 2 steps) to 25 s (20 k-points, 7 steps) on 16 vCPUs (Intel Xeon), summing to 54 s.", "r²SCAN+rVV10 single point with band energies, 2 runs (18 atoms, 24 k-points): 15 s (bands at 22 k-points) and 22 s (bands at 49 k-points) on 16 vCPUs (Intel Xeon).", "Together these used 39 vCPU-minutes."]}}